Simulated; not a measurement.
{"formula": "Co2Mn3Sn(PO4)6", "space_group": "P1", "property": "orbital make-up of the electronic states", "method": {"name": "r²SCAN+U (U = 2.3 eV on Co and 1.7 eV on Mn), with Löwdin's projections of the states", "program": "our DFT code", "known_error": "In our tests on eleven compounds of Cr to Ni, VASP's U, which acts on other orbitals than our DFT code's, gave the d states 1 to 9 points more of the valence edge, in one made the lowest empty state another band's, and moved the d states' centre up by up to 0.4 eV and the anion's p down by up to 0.6 in the five where those were compared, while another choice of orbitals often changes a share by 10 to 60% of itself."}, "notes": ["Our DFT code projects the states on free atoms' orbitals, made orthogonal by Löwdin's method, and our own script averages over energy, so counts and shares are approximate.", "A shell's centre is the mean energy of the middle 80% of its filled states, over all its element's atoms, and its marks are the means around their 10% and 90% points. Its count includes its share of the bonds, so a formally empty shell has one too.", "What a shell has below the lowest energy that is counted, as in the 2s bands of N, O and F, is left out, so its count can be short.", "Energies are from the valence-band top, and states are counted down to −12 eV, or −17 for Sn 5s. A shell may have gaps between its marks, so its centre is a mean and needn't be a level. Weight in a distant band can pull a mark far out, and the centre too.", "The U lowers the filled states of the shell that it acts on and raises the empty ones, so these figures depend on its size.", "The shares of the highest filled and the lowest empty state are means over any states that are degenerate with them. Those within 0.3 eV can differ, since a flatter band nearby can outweigh that state.", "The rest of the states lies in shells that aren't named, such as most elements' outer s, or in no orbital, as between the atoms. Most metals' empty p shells aren't projected on, so their neighbours' counts and shares take in part of that weight.", "These states are calculated without spin–orbit coupling, which would split Sn 5p.", "The remaining notes are on the crystal's structure and ground state.", "In our tests on oxides, the gap in r²SCAN with a U missed measured ones by 0.5 eV on average, and was about as often too wide as too narrow.", "r²SCAN+U can choose the wrong magnetic order, or give one to a crystal that really has none.", "With a U, an order of the d orbitals can distort a crystal far more than it really does."], "caution": "The crystal's structure or ground state is in some doubt; see the notes after the results.", "values": {"filled_shells": {"Co 3d": {"electrons_per_atom": 7.1, "centre_eV": -3.5, "lower_mark_eV": -6.1, "upper_mark_eV": -1.5}, "Mn 3d": {"electrons_per_atom": 4.8, "centre_eV": -4.41, "lower_mark_eV": -7.5, "upper_mark_eV": -1.3}, "Sn 5s": {"electrons_per_atom": 0.6, "centre_eV": -9.59, "lower_mark_eV": -11.0, "upper_mark_eV": -4.9}, "Sn 5p": {"electrons_per_atom": 0.9, "centre_eV": -7.05, "lower_mark_eV": -9.8, "upper_mark_eV": -3.7}, "P 3p": {"electrons_per_atom": 1.0, "centre_eV": -6.3, "lower_mark_eV": -8.0, "upper_mark_eV": -3.4}, "O 2p": {"electrons_per_atom": 5.1, "centre_eV": -4.11, "lower_mark_eV": -8.0, "upper_mark_eV": -1.6}}, "shares_within_0.3_eV_of_the_valence_band_top_percent": {"O 2p": 49, "Mn 3d": 43, "P 3p": 1, "Co 3d": 1, "the rest": 6}, "shares_within_0.3_eV_of_the_conduction_band_bottom_percent": {"Mn 3d": 54, "O 2p": 33, "P 3p": 2, "Co 3d": 1, "the rest": 10}, "shares_of_the_highest_filled_state_percent": {"O 2p": 50, "Mn 3d": 43, "P 3p": 1, "the rest": 6}, "shares_of_the_lowest_empty_state_percent": {"Mn 3d": 54, "O 2p": 30, "P 3p": 2, "Sn 5s": 2, "Co 3d": 1, "the rest": 11}, "other_spins_edge_below_the_valence_band_top_eV": 1.04, "other_spins_edge_above_the_conduction_band_bottom_eV": 0.51, "top_and_bottom_have_opposite_spins": true}, "structure": {"cell": {"a": 8.391, "b": 8.396, "c": 8.548, "alpha": 90.92, "beta": 119.13, "gamma": 119.18}, "sites": [["Co", "1a", 0, 0, 0], ["Co", "1a", 0.0153, 0.5037, 0.5095], ["Mn", "1a", 0.2862, 0.3552, 0.6467], ["Mn", "1a", 0.2919, 0.8659, 0.1449], ["Mn", "1a", 0.7195, 0.1485, 0.8622], ["Sn", "1a", 0.7186, 0.6466, 0.362], ["P", "1a", 0.1968, 0.4628, 0.2438], ["P", "1a", 0.2207, 0.964, 0.4664], ["P", "1a", 0.5039, 0.7581, 0.9562], ["P", "1a", 0.506, 0.2521, 0.0488], ["P", "1a", 0.7843, 0.5401, 0.7516], ["P", "1a", 0.8034, 0.0559, 0.5568], ["O", "1a", 0.0195, 0.2606, 0.0817], ["O", "1a", 0.044, 0.7606, 0.4507], ["O", "1a", 0.1589, 0.4491, 0.4014], ["O", "1a", 0.1764, 0.1102, 0.5006], ["O", "1a", 0.1828, 0.6229, 0.1764], ["O", "1a", 0.1873, 0.9485, 0.2711], ["O", "1a", 0.3227, 0.0875, 0.0648], ["O", "1a", 0.333, 0.5944, 0.7636], ["O", "1a", 0.3781, 0.8168, 0.9918], ["O", "1a", 0.3965, 0.3268, 0.9068], ["O", "1a", 0.414, 0.4876, 0.3032], ["O", "1a", 0.443, 0.0069, 0.6284], ["O", "1a", 0.5509, 0.4839, 0.6639], ["O", "1a", 0.5904, 0.0184, 0.399], ["O", "1a", 0.6253, 0.1854, 0.0064], ["O", "1a", 0.6391, 0.7092, 0.1199], ["O", "1a", 0.6861, 0.9238, 0.9382], ["O", "1a", 0.6931, 0.4102, 0.25], ["O", "1a", 0.8172, 0.3852, 0.8237], ["O", "1a", 0.8333, 0.5542, 0.5952], ["O", "1a", 0.835, 0.0731, 0.7538], ["O", "1a", 0.835, 0.8943, 0.5336], ["O", "1a", 0.9448, 0.7382, 0.9057], ["O", "1a", 0.9907, 0.2525, 0.5787]], "relaxed_in": "r²SCAN+U (U = 2.3 eV on Co and 1.7 eV on Mn)", "starting_structure": "a calculated one from the Alexandria database"}, "ground_state": {"method": "r²SCAN+U", "program": "our DFT code", "energy_above_hull_meV_per_atom": 41, "magnetic_order": "ferrimagnetic", "kind_of_order_is_decided_in_this_method": false}, "notes_on_the_results": {"notes": ["The remaining notes are on the crystal's structure and ground state.", "The crystal's relaxation began in space group R3 with 36 atoms in the primitive cell, and didn't keep that symmetry.", "The magnetic order is undecided, since the lowest states are too close to rank with confidence.", "The electrons with a U may settle in several states, and this is the lowest that a search found in this cell."]}, "run_times": {"this_property": ["Our DFT code, r²SCAN+U single point with density of states (36 atoms, 100 k-points, 576-point k-mesh for the density of states, spin-polarised): 8.4 min on 16 vCPUs (AMD EPYC)."]}}